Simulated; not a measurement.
{"formula": "C24H16Cu4N30", "space_group": "P-1", "property": "band gap and magnetic moments under pressure", "method": {"name": "r²SCAN+rVV10, from cells of slightly less and more volume with the shape and atoms relaxed, at 0 K", "program": "dft", "known_error": "In our tests of r²SCAN on nine mostly stiff crystals without moments, the gap's dE/d ln V was on average 1.0 eV from the measured one and its dE/dP 7 meV per GPa, though a soft crystal's error per GPa can be many times that, and those tests say nothing of a magnet's slopes."}, "notes": ["Its molecules, chains or layers are only weakly bound to one another, so the modulus, and any slope per GPa, is rough.", "The remaining notes are on the crystal's structure and ground state.", "r²SCAN makes azides too stable beside N₂. So an azide can seem stable though the real one would release energy by giving off N₂.", "Without a U, the gap in r²SCAN+rVV10 of a compound with moments on an open d shell can be several times too narrow.", "r²SCAN+rVV10 can choose the wrong magnetic order, or give one to a crystal that really has none."], "caution": "Some of these results are doubtful; see the notes after them.", "values": {"gap_slope_with_pressure_meV_per_GPa": 107, "gap_slope_with_log_volume_eV": -1.25, "least_direct_gap_slope_with_log_volume_eV": null, "log_moment_slope_with_log_volume": 0.05, "hydrostatic_bulk_modulus_GPa": 11.7}, "structure": {"cell": {"a": 7.861, "b": 9.385, "c": 11.688, "alpha": 72.43, "beta": 84.32, "gamma": 75.16}, "sites": [["Cu", "2i", 0.0339, 0.0494, 0.3639], ["Cu", "2i", 0.3278, 0.9263, 0.8165], ["C", "2i", 0.0257, 0.1126, 0.8971], ["C", "2i", 0.0334, 0.3769, 0.7551], ["C", "2i", 0.085, 0.2172, 0.7881], ["C", "2i", 0.1012, 0.4598, 0.6488], ["C", "2i", 0.1311, 0.8667, 0.0342], ["C", "2i", 0.2193, 0.3816, 0.5791], ["C", "2i", 0.2722, 0.2222, 0.6208], ["C", "2i", 0.2954, 0.7449, 0.0587], ["C", "2i", 0.3492, 0.6488, 0.1718], ["C", "2i", 0.3664, 0.432, 0.9136], ["C", "2i", 0.4298, 0.3371, 0.0244], ["C", "2i", 0.4794, 0.4405, 0.8143], ["N", "2i", 0.0284, 0.7417, 0.8555], ["N", "2i", 0.0397, 0.3158, 0.0567], ["N", "2i", 0.1075, 0.7978, 0.7676], ["N", "2i", 0.15, 0.9076, 0.5142], ["N", "2i", 0.146, 0.9797, 0.9342], ["N", "2i", 0.1915, 0.9332, 0.2676], ["N", "2i", 0.2083, 0.1427, 0.7231], ["N", "2i", 0.2288, 0.2449, 0.325], ["N", "2i", 0.2656, 0.7934, 0.5205], ["N", "2i", 0.3092, 0.9681, 0.2017], ["N", "2i", 0.3772, 0.686, 0.5252], ["N", "2i", 0.3774, 0.185, 0.3191], ["N", "2i", 0.4062, 0.7486, 0.9619], ["N", "2i", 0.4247, 0.9915, 0.1345], ["N", "2i", 0.4711, 0.8782, 0.6815], ["H", "2i", 0.055, 0.5641, 0.1878], ["H", "2i", 0.061, 0.5843, 0.6223], ["H", "2i", 0.2301, 0.4945, 0.9078], ["H", "2i", 0.2758, 0.4415, 0.4962], ["H", "2i", 0.2626, 0.6511, 0.2491], ["H", "2i", 0.3696, 0.1548, 0.5733], ["H", "2i", 0.345, 0.3275, 0.1038], ["H", "2i", 0.4349, 0.5136, 0.7261]], "relaxed_in": "r²SCAN+rVV10", "starting_structure": "a measured one from the Crystallography Open Database"}, "ground_state": {"method": "r²SCAN+rVV10", "program": "dft", "energy_above_hull_meV_per_atom": 385, "band_gap_eV": 0.82, "magnetic_order": "ferromagnetic", "kind_of_order_is_decided_in_this_method": false}, "notes_on_the_results": {"notes": ["With 2% less and more volume (steps of 0.02 in ln V), and the shape and atoms relaxed, in the same magnetic order, the pressure changes by +0.26 and −0.21 GPa, which is a bulk modulus of 11.7 GPa. Each 1% of volume changes a by −0.09%, b by 0.80% and c by 0.52%, and the angles too.", "The r²SCAN+rVV10 gap changes by +22 meV when squeezed and by −28 meV when stretched, so dE/d ln V is −1.25 eV and dE/dP is 106.6 meV per GPa.", "The least direct gap changes by +1 meV when squeezed and by −10 meV when stretched. Those make no single slope. The squeezed side alone gives a dE/d ln V of −0.05 eV and the stretched side −0.52, and neither counts as a result.", "The integral of the spin density's size, which is 0.07 μB per atom, changes by −0.10% when squeezed and by +0.09% when stretched, so d ln m/d ln V is 0.05. The net moment doesn't change.", "The remaining notes are on the crystal's structure and ground state.", "Its volume ends 6% smaller than in the measured structure from which it began. The calculation leaves out thermal and zero-point expansion.", "The magnetic order is undecided, since the lowest states are too close to rank with confidence."]}, "run_times": {"this_property": ["r²SCAN+rVV10 relaxation in a fixed cell, 11 runs (74 atoms, 60 k-points, spin-polarised): from 2.8 min (1 step) to 11 min (10 steps) on 16 vCPUs, summing to 78 min.", "r²SCAN+rVV10 single point with band energies, 3 runs (74 atoms, 60 k-points, spin-polarised): from 41 s (bands at 29 k-points) to 46 s (bands at 38 k-points) on 16 vCPUs (AMD EPYC), summing to 2.2 min.", "Together these used 21 vCPU-hours."]}}